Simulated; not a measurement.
{"formula": "C21H21ClSn", "space_group": "R3", "property": "Mössbauer parameters", "of": {"nucleus": "119Sn"}, "method": {"name": "r²SCAN+rVV10", "program": "dft", "known_error": "In our tests its isomer shifts missed 27 measured ones by 0.12 mm/s on average, and its splittings were typically a quarter off, and too large for tin(II)."}, "notes": ["The parameters are for atoms at rest. Velocities are for the γ ray of 23.87 keV. The splitting has the sign of eQVzz, for the excited level's tabulated quadrupole moment Q of −132 mb (Stone, IAEA, INDC(NDS)-0833, 2021).", "The isomer shift is against CaSnO₃ or SnO₂, from the density at the nucleus by a straight line that is fitted to the measured shifts of 27 sites. How well it ranks similar crystals hasn't been tested.", "Spin–orbit coupling is left out, which can move the gradients at and beside Sn. In our tests it moved some heavy elements' by next to nothing, and Bi's in Bi₂Se₃ by over half.", "The remaining notes are on the crystal's structure and ground state.", "In a crystal of molecules, the gap in r²SCAN+rVV10 was typically 35 to 45% narrower than by G₀W₀ in our tests."], "values": {"sites": {"Sn": {"isomer_shift_mm_per_s": 1.65, "quadrupole_splitting_mm_per_s": -3.27, "Vzz_1e21_V_per_m2": 39.5, "asymmetry": 0, "Vzz_axis": "along c"}}}, "structure": {"cell": {"a": 16.713, "c": 5.742}, "sites": [["Sn", "3a", 0, 0, -0.0163], ["C", "9b", 0.0079, 0.516, 0.9001], ["C", "9b", 0.0136, 0.4539, 0.5268], ["C", "9b", 0.058, 0.8576, 0.9673], ["C", "9b", 0.0689, 0.8239, 0.1808], ["C", "9b", 0.0941, 0.5355, 0.4745], ["C", "9b", 0.1385, 0.1115, 0.9142], ["C", "9b", 0.14, 0.3632, 0.0742], ["H", "9b", 0.0125, 0.7962, 0.3057], ["H", "9b", 0.0824, 0.2054, 0.6408], ["H", "9b", 0.0796, 0.3485, 0.7346], ["H", "9b", 0.1503, 0.1044, 0.7304], ["H", "9b", 0.1388, 0.426, 0.115], ["H", "9b", 0.1574, 0.7989, 0.4003], ["H", "9b", 0.1852, 0.0994, 0.0219], ["Cl", "3a", 0, 0, 0.4071]], "relaxed_in": "r²SCAN+rVV10", "starting_structure": "a measured one from the Crystallography Open Database"}, "ground_state": {"method": "r²SCAN+rVV10", "program": "dft", "energy_above_hull_meV_per_atom": 148, "magnetic_order": "none"}, "notes_on_the_results": {"notes": ["By Löwdin's projections, Sn's valence shell holds 1.15 s and 1.69 p electrons, of which the p orbital along the axis of Vzz holds 0.44 electrons, and the two across it 0.62 each on average. These counts move charge from anions to cations, so they compare only between sites with like neighbours, and to about 0.03 electron. In our tests an imbalance of under 0.2 electron followed the gradient poorly. In a few test crystals an s electron was worth about +3.6 mm/s of shift, and a p electron −0.4.", "The remaining notes are on the crystal's structure and ground state.", "Its volume ends 6% smaller than in the measured structure from which it began. The calculation leaves out thermal and zero-point expansion."]}, "run_times": {"this_property": ["r²SCAN+rVV10 single point with electric field gradients (44 atoms, 112 k-points): 19 s on 16 vCPUs (AMD EPYC).", "r²SCAN+rVV10 single point (44 atoms, 112 k-points): 25 s on 16 vCPUs (AMD EPYC).", "Together these used 12 vCPU-minutes."]}}